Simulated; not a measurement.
{"formula": "NdRh2Si2", "space_group": "I4/mmm", "property": "surface energy and work function", "of": {"face": "(1 0 1)", "termination": "Si, with Rh at 0.47 Å beneath it as cut"}, "method": {"name": "r²SCAN on a slab", "program": "our DFT code", "known_error": "In our r²SCAN tests, work functions were 0.2 eV too low on average and up to 0.7 (37 faces of 16 crystals), and five elements' mean surface energies within 21% of measurement; compounds' are untested."}, "notes": ["The surface stress is rough: in our test on one face of a metal, it went from 0.8 to 1.9 N/m with the mesh and the thickness.", "The slab is bare and stoichiometric. A learned potential (PET-OMat) chose its cut and starting positions, from which r²SCAN relaxed it. A reconstruction may have been missed, and no other thickness was tried.", "The remaining notes are on the crystal's structure and ground state.", "Nd is calculated as trivalent, with its 4f electrons held in the core, so their moment and levels are left out. Its PAW file is pslibrary's, regenerated with an added f projector that was set by agreement with VASP."], "values": {"surface_energy_J_per_m2": 1.9, "work_function_eV": 4.83, "tensile_surface_stress_averaged_over_directions_N_per_m": 1.4, "outer_atoms_move_out_from_slab_middle_A": {"Si": 0.03}}, "structure": {"cell": {"a": 4.089, "c": 10.144}, "sites": [["Nd", "2a", 0, 0, 0], ["Rh", "4d", 0, 0.5, 0.25], ["Si", "4e", 0, 0, 0.3741]], "relaxed_in": "r²SCAN", "starting_structure": "a measured one from the Crystallography Open Database", "slab": {"atoms": 20, "thickness_A": 15.2, "surface_cell": {"a": 4.09, "b": 5.84, "gamma": 110.5}}}, "ground_state": {"method": "r²SCAN", "program": "our DFT code", "energy_above_hull_meV_per_atom": 0, "magnetic_order_without_4f_moments": "none"}, "notes_on_the_results": {"notes": ["The cut breaks 17.9 Nd–Si (3.16 Å), 8.9 Nd–Rh (3.26 Å), 8.9 Rh–Rh (2.89 Å), 8.9 Rh–Si (2.40 Å) and 4.5 Si–Si (2.55 Å) bonds per nm², for the two new faces together.", "Another cut of this face gives 1.94 J/m²."]}, "run_times": {"this_property": ["The learned potential PET-OMat, first guess at the structure, which DFT may not use (5 atoms): 8 s on 4 vCPUs (Intel Xeon).", "The learned potential PET-OMat, screening and relaxations of candidate slabs, 3 runs (at most 112 atoms): from 41 s (1 face) to 1.9 min (13 faces) on 16 vCPUs (AMD EPYC), summing to 3.5 min.", "Our DFT code, r²SCAN relaxation in a fixed cell, 5 runs (cell with vacuum): from 17 s (15 atoms, 81 k-points, 5 steps) to 78 s (40 atoms, 35 k-points, 6 steps) on 16 vCPUs (AMD EPYC), summing to 3.6 min.", "Our DFT code, r²SCAN single point, 4 runs: from 35 s (5 atoms, 2,548 k-points) to 71 s (5 atoms, 2,450 k-points) on 4 vCPUs (AMD EPYC), summing to 3.5 min.", "Our DFT code, r²SCAN single point, 6 runs: from 33 s (10 atoms, 1,260 k-points) to 83 s (30 atoms, 98 k-points, cell with vacuum) on 16 vCPUs (AMD EPYC), summing to 5.1 min.", "Together these used 3.5 vCPU-hours.", "These runs were for 5 cuts of its faces together."]}}